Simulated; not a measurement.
{"formula": "GeSb4Te7", "space_group": "P-3m1", "property": "point defect", "of": {"defect": "Sb vacancy", "site": ["Sb", "2d", "1/3", "2/3", 0.1528]}, "method": {"name": "r²SCAN+rVV10 supercell at one k-point, searched from several starting structures in PBEsol, corrected for its size, and set against HSE06's band edges", "program": "VASP 6.6.1, with our DFT code for the band edges and the permittivity, and pydefect 0.10.1 for the correction", "known_error": "This sort of defect wasn't checked systematically, but donors' levels deeper than 0.1 eV were 0.4 eV from measured ones on average, and anion vacancies' 0.6 eV; formation energies were 0.5 eV off for Schottky and Frenkel pairs, nearly all in halides, and a like calculation of neutral oxygen vacancies was 0.8 eV off."}, "notes": ["At a charge of −1 or above, the vacancy's holes can bond the anions around it in many ways. So further starting structures brought those anions together, or moved one towards the empty site. The most promising new structures, if any, were also relaxed in r²SCAN+rVV10, and count where it finds them clearly lower. A still lower one isn't ruled out.", "The remaining notes are on the crystal's structure and ground state.", "Without spin–orbit coupling, a narrow gap in r²SCAN+rVV10 of a compound of Sb, Te, Hg or Tl can be too wide as well as too narrow.", "With spin–orbit coupling a gap in r²SCAN+rVV10 is usually too narrow, so it needn't be nearer the real one than the gap without."], "caution": "Some of these results are doubtful; see the notes after them.", "structure": {"cell": {"a": 4.27, "c": 24.055}, "sites": [["Ge", "1a", 0, 0, 0], ["Sb", "2d", "1/3", "2/3", 0.1528], ["Sb", "2d", "1/3", "2/3", 0.4176], ["Te", "1b", 0, 0, 0.5], ["Te", "2c", 0, 0, 0.2234], ["Te", "2d", "1/3", "2/3", 0.6533], ["Te", "2d", "1/3", "2/3", 0.9304]], "relaxed_in": "r²SCAN+rVV10", "starting_structure": "a calculated one from the Materials Project"}, "values": {"host_band_gap_eV": 0.51, "stable_charges": [0, -1, -2, -3], "transition_levels": [{"charges": "0/-1", "above_valence_band_eV": 0.0, "below_conduction_band_eV": 0.5, "kind": "shallow acceptor"}, {"charges": "-1/-2", "above_valence_band_eV": 0.0, "below_conduction_band_eV": 0.5, "kind": "shallow acceptor"}, {"charges": "-2/-3", "above_valence_band_eV": 0.01, "below_conduction_band_eV": 0.5, "kind": "shallow acceptor"}], "formation_energy_with_fermi_level_at_valence_band_top_eV": {"0": 0.15, "-1": 0.15, "-2": 0.15, "-3": 0.16}, "formation_energy_with_fermi_level_in_mid_gap_eV": -0.6, "growth_for_these_energies": {"favours_the_defect": "most", "chemical_potentials_from_elements_at_0_K_eV": {"Sb": -0.11}, "in_equilibrium_with": ["elemental Ge", "solid GeSbTe₃ (structure by analogy)", "solid GeSb₆Te₁₀ (structure by analogy)"]}}, "ground_state": {"method": "r²SCAN+rVV10", "program": "our DFT code", "energy_above_hull_meV_per_atom": 2, "magnetic_order": "none"}, "notes_on_the_results": {"notes": ["Charges from +1 to −3 were calculated, in a supercell of 84 atoms whose images lie 11.3 Å apart. There, at one mean-value k-point, away from Γ, VASP relaxed 24 defect structures with PBEsol, and then, with r²SCAN+rVV10, the best at each charge that the defect held. A relaxation stops, often at its first step in the second functional, once it is predicted to gain under 4 meV more in the first or 8 meV in the second, and that gain is counted. One that runs out of steps may have up to 50 meV left. The size correction (after Kumagai and Oba) uses a static permittivity taken as 33 to over 200 by axis. In our DFT code's perturbation theory with r²SCAN a polar vibration is too near zero in frequency to fix the permittivity, and that vibration is taken as real and very soft. That functional gives this crystal a direct gap of only 0.35 eV, so the permittivity is a rough one, from a coarse k-mesh that avoids the points of high symmetry. Of two sites it is on the one that is lowest at a charge of −3, by 0.28 eV in PBEsol. Its other charges were started only there, and on another site its levels may differ.", "Aligned by the mean electrostatic potential, HSE06's valence-band top lies 0.11 eV below r²SCAN+rVV10's, and its conduction-band bottom 0.09 eV above r²SCAN+rVV10's, whose gap is 0.30 eV with the supercell's settings. Spin–orbit coupling is left out, and may narrow that gap by up to a few tenths of an eV. Unless it is said below, a deep level stays put while those edges move, so its depth changes by that edge's shift.", "The level (0/−1) is shallow: no deeper state of its hole was found by a search that began in PBEsol, and a hydrogen-like model with a calculated band mass of 0.12 free-electron masses binds it by under 0.01 eV. The level (−1/−2) is shallow: no deeper state of its hole was found by a search that began in PBEsol, and a hydrogen-like model with a calculated band mass of 0.12 free-electron masses binds it by under 0.01 eV. The level (−2/−3) is shallow: no deeper state of its hole was found by a search that began in PBEsol, and a hydrogen-like model with a calculated band mass of 0.12 free-electron masses binds it by under 0.01 eV.", "At a charge of −3, its 6 nearest Te (at first 2.99 to 3.18 Å away) move about 0.05 Å inwards.", "These energies put the crystal 2 meV per atom above its competing phases of other formulas, which is within the functional's error, so it is taken as level with them, which narrows the chemical potentials' range or fixes them.", "With the Fermi level at the valence-band top, the formation energy is 1.17 eV at a charge of +1. By these runs that charge is never stable, and in a larger cell the defect may not keep it.", "With the Fermi level less than 0.45 eV below the conduction-band bottom its energy is below zero, so it would form until it had pushed the Fermi level back."]}, "run_times": {"this_property": ["Our DFT code, r²SCAN single point, 2 runs (12 atoms): 7 s (27 k-points) and 13 s (144 k-points) on 4 vCPUs (AMD EPYC).", "Our DFT code, r²SCAN single point with band energies, 2 runs (12 atoms, 144 k-points): 7 s (bands at 38 k-points) and 11 s (bands at 72 k-points) on 16 vCPUs (AMD EPYC).", "Our DFT code, r²SCAN single point with band energies, 4 runs (12 atoms): from 12 s (98 k-points, bands at 4 k-points) to 17 s (144 k-points, bands at 12 k-points) on 4 vCPUs (AMD EPYC), summing to 58 s.", "Our DFT code, HSE06 single point with band energies (12 atoms, 98 k-points, bands at 5 k-points): 3.9 min on 16 vCPUs (AMD EPYC).", "Our DFT code, r²SCAN DFPT permittivity and Born charges with their ground state (12 atoms, 25 k-points): 2.1 min on 16 vCPUs (AMD EPYC).", "Our DFT code, r²SCAN DFPT Γ-point phonons with their ground state (12 atoms, 25 k-points): 8.1 min on 16 vCPUs (AMD EPYC).", "pydefect, finite-size charge corrections, 25 runs: 2 to 4 s each on 4 vCPUs, summing to 83 s.", "Its runs, timed or not, include those on the perfect crystal, and any on an element, but not those behind its hull of competing phases."]}}